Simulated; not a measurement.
{"formula": "Pd8GaTe2", "space_group": "C2/m", "property": "Bader charges", "method": {"name": "r²SCAN, with Bader's analysis of the density", "program": "our DFT code", "known_error": "In our tests on over 100 crystals, our DFT code's and VASP's mean charges of an element differed by 0.01 e in the median, and by about 0.3 e at most, in perchlorates, where our DFT code's match a calculation with all the electrons."}, "notes": ["Sites are numbered by element in the order of the structure's list, and are given only where an element's atoms differ by 0.05 e or more.", "A Bader charge is not an oxidation state: in a salt it's usually smaller, and in an alloy it also counts how the atoms share the space.", "Our own script averages the atoms' charges, and gives any maximum of the density on a bond between two like atoms of a non-metal or metalloid to those atoms.", "Electrons between the atoms, as in an electride, count as an atom's unless the density has a maximum there.", "The values leave out spin–orbit coupling."], "values": {"mean_charges_e": {"Pd": -0.17, "Ga": 0.69, "Te": 0.33}, "charges_of_unlike_sites_e": {"Pd1": -0.19, "Pd2": -0.16, "Pd3": -0.07, "Pd4": -0.25}, "mean_basin_volumes_Å3": {"Pd": 16.7, "Ga": 11.7, "Te": 19.0}}, "structure": {"cell": {"a": 14.261, "b": 4.259, "c": 6.613, "beta": 114.29}, "sites": [["Pd", "4i", 0.0843, 0, 0.431], ["Pd", "4i", 0.1694, 0, 0.9422], ["Pd", "4i", 0.3167, 0, 0.728], ["Pd", "4i", 0.4709, 0, 0.1805], ["Ga", "2a", 0, 0, 0], ["Te", "4i", 0.3271, 0, 0.3319]], "relaxed_in": "r²SCAN", "starting_structure": "a calculated one from the Alexandria database"}, "ground_state": {"method": "r²SCAN", "program": "our DFT code", "energy_above_hull_meV_per_atom": 20, "magnetic_order": "none"}, "run_times": {"this_property": ["Our DFT code, r²SCAN single point with Bader charges (11 atoms, 480 k-points): 23 s on 16 vCPUs (AMD EPYC)."]}}